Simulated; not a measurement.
{"formula": "Nb2MnSi3", "space_group": "P6_3/mmc", "property": "magnetic ordering temperature, exchange couplings and magnons", "method": {"name": "r²SCAN linear response, with a classical Monte Carlo", "program": "The DFT code and UppASD 6.0.2"}, "notes": ["The spins are turned slightly, with all the electrons free to relax, and the energy is mapped on E = −Σ J e·e over pairs of unit vectors, so a positive J favours parallel spins.", "The Curie–Weiss temperature is much rougher than an ordering temperature, and can have the wrong sign where couplings compete.", "A coupling's neighbours are the number of such pairs that an atom of its first site has, on average.", "The remaining notes are on the crystal's structure and ground state.", "r²SCAN can give a metal moments that are too large, or that the real one lacks, and can choose the wrong order."], "caution": "Some of these results are doubtful; see the notes after them.", "values": {"curie_temperature_K": 179, "mean_field_temperature_K": 208, "curie_weiss_temperature_K": 208, "model_keeps_the_order": true, "magnon_bandwidth_meV": 136, "spin_wave_stiffness_meV_Å2": 753, "exchange_stiffness_pJ_per_m": 4.2, "mean_spins_with_what_they_induce_μB": {"Mn": 1.12}, "chief_couplings": [{"pair": "Mn–Mn", "distance_Å": 3.8, "neighbours": 2, "J_meV": -4.43}, {"pair": "Mn–Mn", "distance_Å": 4.94, "neighbours": 6, "J_meV": 3.89}, {"pair": "Mn–Mn", "distance_Å": 6.23, "neighbours": 12, "J_meV": 0.55}, {"pair": "Mn–Mn", "distance_Å": 7.59, "neighbours": 2, "J_meV": 2.35}, {"pair": "Mn–Mn", "distance_Å": 8.56, "neighbours": 6, "J_meV": 1.13}, {"pair": "Mn–Mn", "distance_Å": 9.89, "neighbours": 6, "J_meV": 2.2}]}, "structure": {"cell": {"a": 4.943, "c": 7.592}, "sites": [["Nb", "4f", "1/3", "2/3", 0.0686], ["Mn", "2a", 0, 0, 0], ["Si", "6h", 0.8322, 0.6644, 0.25]], "relaxed_in": "r²SCAN", "starting_structure": "a calculated one from the Open Quantum Materials Database"}, "ground_state": {"method": "r²SCAN", "program": "dft", "energy_above_hull_meV_per_atom": 58, "magnetic_order": "ferromagnetic"}, "notes_on_the_results": {"notes": ["In this calculation it is a metal.", "All of one atom's couplings add up to: Mn +53.7 meV. The model fades them out between 12 and 24 Å, and each sum is of the faded ones, though the chief couplings are given whole.", "In the model this order is stable against every small turn, so no spiral, canting or other order lies lower.", "Moments this small change their size as they turn, which the model leaves out, so the temperatures may be wrong by a factor of two or more.", "The magnons are from linear spin-wave theory without anisotropy. Their stiffness is the geometric mean of three principal values that run from 170 to 1600 meV Å². The higher magnons would be broadened by the electrons' spin flips. The model holds these small moments at a fixed size, so its magnons may be far off.", "The response is on a k-mesh of 700 points, with a smearing of 0.1 eV.", "A metal's distant couplings converge slowly. In our test on 142 metals of up to 16 atoms, by the force theorem, a k-mesh 1.5 times as fine, with the couplings faded out by 36 Å, changed the mean-field temperature by a median 1%. It changed those stiffnesses and magnon speeds that we would give as values by a median 3%, and one in ten by over 14%, and it reversed the order's stability against small turns in 9 of the metals."]}, "run_times": {"this_property": ["r²SCAN single point (12 atoms, 144 k-points, spin-polarised, light settings): 13 s on 4 vCPUs (AMD EPYC).", "r²SCAN single point with exchange couplings (12 atoms, 700 k-points, spin-polarised): 3.5 min on 8 vCPUs (Intel Xeon).", "UppASD, classical Heisenberg Monte Carlo temperature scan with the model's ground state and spin waves (2 spins and 732 couplings per cell, supercells of some thousands of spins): 7.1 min on 2 vCPUs (AMD EPYC).", "Together these used 43 vCPU-minutes."]}}